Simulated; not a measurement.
{"kind": "a ferroelectric domain wall in a random alloy", "material": "Al₀.₅₈₃Ga₀.₄₁₇N", "phase": "wurtzite (P6₃mc), whose non-polar parent has flat hexagonal layers. That phase is assumed, and needn't be the stable one, nor switch in practice", "condition": "on its own relaxed lattice", "wall": "180° wall on (10-10), the zigzag inversion boundary IDB*", "method": "Plane-wave PAW DFT at 0 K, with no applied field and no zero-point energy, in the DFT code, whose builds are named with the runs below. The main method is r²SCAN+rVV10, on whose forces the structures were relaxed. The periodic cell has 216 sites and two walls, and is 24 Å long. It holds one random arrangement (number 3), with the guests spread evenly over the planes, and its lattice is the single domain's, relaxed in the host's shape. The wall's energy is the mean of four walls, from two cells in which the domains have changed places, so that the alloy's local preference for either domain cancels. One wall was then put at four places, 2.7 Å apart, which climbing elastic bands join, with the wall held flat, so that all the rows of atoms in one plane reverse together. A wall that moves row by row meets lower barriers. The learned potential PET-MAD proposed starts and steps. It relaxed 6 shaken copies of each single domain, 11 of each place of the wall and several starting paths for each band, and DFT tried the lowest. A copy of a single domain in which a row had reversed wasn't counted, though in a rich alloy one can be lower. The values in r²SCAN, PBEsol, LDA and HSE06 are single points on the main method's structures, stretched as each one's lattice of the pure host is, which tend to agree better than separate relaxations would. In a rich alloy the pure host's stretch leaves the other methods under stress. The DFT code's energies are on a shifted 2×2×1 k-mesh, at a cutoff of 540 eV (510 in HSE06). Its search for lower electronic states was on for each of those points, which were closed shells, without spin.", "numerical_checks": "One arrangement in a small cell is only a sample. Along one series of AlScN the wall's energy strayed from a smooth trend by up to about 20%. Barriers hold only for the cell that is named, since in AlN eight lone defects' effects on one changed by 100% of their mean size, on average, in a cell of twice the area.", "series": ["The 180° wall on (10-10), the zigzag inversion boundary IDB*, in AlN alloyed with Ga, in arrangement 3, changing the share of its Al that is replaced", "The 180° wall on (10-10), the zigzag inversion boundary IDB*, in AlN with about 42% of its Al replaced, in arrangement 3, changing the guests"], "lab_check": "No measured barrier or binding energy was found, nor any directly measured wall energy, so those are unchecked. The main method met five of six marks on walls' structure and gap, which were set beforehand. At GaN's (10-10) wall one domain's Ga layers lie 7.5 pm along c from the other's N layers, against a measured 8 ± 1 (7% less), and the wall expands by 4.7 pm, against 0 ± 4, which is the miss (1.7% of the planes' spacing; Labat et al., doi:10.1021/acsnano.5b03857). That plane is lower than (11-20), as is seen. The gap there is unchanged within 0.4%, where luminescence suggests a fall of 0.55% (arXiv:1607.04036). That met its mark only barely, so small changes of a gap shouldn't be trusted. In GaN with 31% Sc, the steps between facing columns are 2% larger for the metals, and 15% smaller for N, than those imaged in a film that its authors modelled at that share (arXiv:2312.08645).", "wall_energy_mJ_per_m2": {"r²SCAN+rVV10": 307, "r²SCAN": 292, "PBEsol": 294, "LDA": 311, "HSE06": 289}, "mean_barrier_of_the_three_steps_in_both_directions_mJ_per_m2": {"r²SCAN+rVV10": 569, "r²SCAN": 568, "PBEsol": 527, "LDA": 554, "HSE06": 566}, "agreement": "The methods agree on the sign of the wall's energy, and span 7% of the largest value. The methods agree on the sign of the mean barrier to one step of the wall, and span 7% of the largest value.", "frame": "The wall lies in the xy plane, with the domain A above it and B below, and a step moves it upwards, so that B grows. From the non-polar parent, A's cations are shifted against its anions towards +x, and B's towards −x, and at a 90° wall both towards +z as well. A row is a line of atoms along x.", "steps": [{"band": 1, "cations_in_the_rows_that_reverse": {"Ga": 5, "Al": 7}, "barrier_upwards_and_downwards_eV": {"r²SCAN+rVV10": [3.382, 3.315], "r²SCAN": [3.377, 3.313], "PBEsol": [3.143, 3.081], "LDA": [3.252, 3.198], "HSE06": [3.356, 3.298]}}, {"band": 2, "cations_in_the_rows_that_reverse": {"Ga": 5, "Al": 7}, "barrier_upwards_and_downwards_eV": {"r²SCAN+rVV10": [3.285, 3.313], "r²SCAN": [3.282, 3.309], "PBEsol": [3.051, 3.081], "LDA": [3.167, 3.194], "HSE06": [3.272, 3.296]}}, {"band": 3, "cations_in_the_rows_that_reverse": {"Al": 7, "Ga": 5}, "barrier_upwards_and_downwards_eV": {"r²SCAN+rVV10": [3.489, 3.518], "r²SCAN": [3.487, 3.516], "PBEsol": [3.246, 3.267], "LDA": [3.362, 3.378], "HSE06": [3.466, 3.493]}}], "in_r²SCAN+rVV10": {"lattice_Å": {"a": 3.132, "c": 5.066}, "shift_between_the_domains_as_a_share_of_the_pure_host's": 1.043, "wall's_area_in_the_cell_Å2": 95.2, "pure_host's_wall_energy_mJ_per_m2": 257, "bonds_and_charges": {"about": "An ion's neighbours are the counter-ions within 1.27 times the mean of its three shortest bonds.", "in_a_single_domain": {"Ga": {"ions_by_number_of_neighbours": {"4": 45}, "shortest_mean_longest_bond_Å": [1.926, 1.943, 1.963], "least_and_most_Bader_charge": [1.65, 1.67]}, "N": {"least_and_most_Bader_charge": [-2.49, -1.68]}, "Al": {"ions_by_number_of_neighbours": {"4": 63}, "shortest_mean_longest_bond_Å": [1.871, 1.891, 1.909], "least_and_most_Bader_charge": [2.5, 2.5]}}, "within_2.9_Å_of_the_walls": {"Ga": {"ions_by_number_of_neighbours": {"4": 20}, "shortest_mean_longest_bond_Å": [1.911, 1.935, 1.995], "least_and_most_Bader_charge": [1.66, 1.69]}, "N": {"least_and_most_Bader_charge": [-2.5, -1.87]}, "Al": {"ions_by_number_of_neighbours": {"4": 28}, "shortest_mean_longest_bond_Å": [1.858, 1.886, 1.925], "least_and_most_Bader_charge": [2.5, 2.51]}}}}, "gap_on_the_k-mesh,_which_misses_Γ,_in_a_single_domain_and_with_the_walls_eV": {"r²SCAN+rVV10": [4.48, 4.44], "HSE06": [5.32, 5.28]}, "structure_in_r²SCAN+rVV10": {"about": "The atoms within 2.9 Å of the plane where the domains were joined, in Å.", "cell": [[10.132, 0.0, 0.0], [0.0, 9.397, 0.0], [-0.023, 1.566, 24.492]], "atoms": ["Ga -0.366 6.245 -1.817", "N 2.787 6.254 -1.819", "Ga -0.364 0.007 -1.822", "N 2.801 -0.033 -1.860", "Al -0.385 3.142 -1.808", "N 2.775 3.171 -1.805", "Al 4.685 6.264 -1.814", "N 7.820 6.222 -1.849", "Al 4.688 -0.009 -1.809", "N 7.833 0.038 -1.801", "Ga 4.704 3.140 -1.804", "N 7.853 3.133 -1.783", "Al 2.213 7.826 -0.959", "N 0.295 7.827 -0.960", "Ga 2.203 1.555 -0.954", "N 0.227 1.604 -0.954", "Al 2.169 4.709 -0.944", "N 0.252 4.660 -0.922", "Ga 7.221 7.822 -0.964", "N 5.227 7.827 -0.928", "Al 7.229 1.579 -0.935", "N 5.311 1.525 -0.935", "Al 7.229 4.691 -0.945", "N 5.317 4.743 -0.928", "Ga 0.353 7.829 0.973", "N 2.342 7.871 0.921", "Ga 0.328 1.577 0.973", "N 2.315 1.560 0.986", "Al 0.346 4.687 0.955", "N 2.264 4.663 0.940", "Al 5.373 7.835 0.959", "N 7.287 7.825 0.966", "Al 5.390 1.559 0.954", "N 7.311 1.606 0.944", "Al 5.411 4.702 0.956", "N 7.324 4.662 0.932", "Al 2.903 9.402 1.835", "N -0.265 9.398 1.888", "Al 2.897 3.131 1.808", "N -0.312 3.170 1.819", "Ga 2.898 6.258 1.819", "N -0.237 6.224 1.849", "Ga 7.927 9.411 1.828", "N 4.797 9.402 1.841", "Al 7.938 3.136 1.811", "N 4.782 3.134 1.774", "Ga 7.946 6.244 1.829", "N 4.845 6.259 1.839"]}, "run_times": ["r²SCAN+rVV10 relaxation of the unit cell, with starts or steps proposed by the learned potential PET-MAD, and its Berry phases (4 atoms): 26 s on 8 vCPUs (AMD EPYC).", "r²SCAN+rVV10 relaxations and elastic bands of a clean wall in the DFT code, with starts or steps proposed by the learned potential PET-MAD (36 atoms): 259 s on 8 vCPUs (AMD EPYC).", "r²SCAN+rVV10 single points, with a search for lower electronic states (36 atoms): 39 s on 8 vCPUs (AMD EPYC).", "r²SCAN+rVV10 relaxations of the alloy's two single domains, in the DFT code, with starts or steps proposed by the learned potential PET-MAD (216 atoms): 461 s on 16 vCPUs (AMD EPYC).", "r²SCAN+rVV10 relaxations of the alloy with the wall at one place, in the DFT code, with starts or steps proposed by the learned potential PET-MAD, 5 runs (216 atoms): 182 to 303 s each on 16 vCPUs (AMD EPYC, Intel Xeon).", "r²SCAN+rVV10 elastic bands of one step of the wall, in the DFT code, with starts or steps proposed by the learned potential PET-MAD, 3 runs (216 atoms): 910 to 1,567 s each on 16 vCPUs (AMD EPYC).", "r²SCAN+rVV10 single points, with a search for lower electronic states (216 atoms): 713 s on 16 vCPUs (Intel Xeon).", "r²SCAN relaxation of the unit cell, with starts or steps proposed by the learned potential PET-MAD, and its Berry phases (4 atoms): 22 s on 8 vCPUs (AMD EPYC).", "r²SCAN single points, with a search for lower electronic states (216 atoms): 277 s on 16 vCPUs (AMD EPYC).", "PBEsol relaxation of the unit cell, with starts or steps proposed by the learned potential PET-MAD, and its Berry phases (4 atoms): 20 s on 8 vCPUs (AMD EPYC).", "PBEsol single points, with a search for lower electronic states (216 atoms): 319 s on 16 vCPUs (AMD EPYC).", "LDA relaxation of the unit cell, with starts or steps proposed by the learned potential PET-MAD, and its Berry phases (4 atoms): 17 s on 8 vCPUs (AMD EPYC).", "LDA single points, with a search for lower electronic states (216 atoms): 298 s on 16 vCPUs (AMD EPYC).", "HSE06 relaxation of the unit cell, with starts or steps proposed by the learned potential PET-MAD (4 atoms): 19 s on 8 vCPUs (AMD EPYC).", "HSE06 single points, with a search for lower electronic states (216 atoms): 142 s on one H200."]}